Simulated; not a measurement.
{"material": "amorphous SiO₂/largely crystalline HfO₂ with an oxide layer of 75% Al and 25% Ho", "family": "dipole layers between amorphous silica and largely crystalline hafnia", "design": {"dopant": "Al", "codopant": "Ho", "share": 25}, "added_cations_1e14_per_cm2": {"Al": 5.44, "Ho": 1.81}, "method": "Learned potentials made this structure. NEP89 quenched the two films, and PET-MAD relaxed them, and then, with every mass set to 25 u, melted the middle of the stack at 5000 K, held it at 3200 K for 4.5 ps, cooled it to 1400 K in 9 ps and then to 100 K, and relaxed it. r²SCAN in our DFT code at 500 eV (PAW, Γ point, dipole correction) then relaxed it for up to 12 steps, towards 0.12 eV/Å. Atoms tagged 0 stayed where the potentials put them, and those tagged 2 moved as one body. The undoped stacks' and crystalline oxides' values were calculated beforehand in our DFT code, with the same PAW files. A threshold shift is the vacuum step of a blank, which is the same stack with a layer of HfO₂, less this stack's. The learned potential is poor for open 4f shells, so it melted Y in place of Ho, and only the DFT relaxation tells the two apart. There Ho is trivalent, with its 4f electrons held in the core, so their levels are left out of the gap.", "check_against_measurements": "This method missed its check: for six elements, differences between mean shifts were 0.32 V off, where 0.25 was allowed and predicting no change gives 0.44. That supports a large change's direction, and not its size. The other quantities are unchecked. Measured with Al alone, in other stacks: +40 mV for each 10¹⁴/cm² (Suarez-Segovia et al., IEEE Electron Device Letters), and +0.12 V for 0.56 nm of its oxide (Zheng et al., IEEE Transactions on Electron Devices, 2022). No measured shift was compared for Ho.", "limits": "There is no silicon channel, gate metal or fixed charge, and the layer was put at the interface by hand. The potentials have no explicit long-range electrostatics. PET-MAD's energies favour large dipoles more than r²SCAN's do, so it probably exaggerates differences between layers. The slab's free faces can set its gap. The melt's height is fixed by an assumed volume for each oxide, which the added thickness mostly repeats.", "note": "This is one small glass. Its step scatters from glass to glass by 0.6 to 1.2 V, depending on the layer, so only the mean of many is a prediction. A state's shares are as our DFT code divides it among the atoms, and another division would give other shares.", "caution": "Some of these results are doubtful; see the notes after them.", "zero_of_the_shifts": "The blank only adds HfO₂ to HfO₂, which should shift nothing, yet its vacuum step lies 0.26 ± 0.05 V from that of the stack with no layer, for an unknown cause. So the zero of these shifts is unsure by about that much, and those from the blank were mostly more negative than the measured ones.", "threshold_shift_of_all_cells_V": {"mean": 0.084, "standard_error": 0.072, "cells": 127, "mean_from_the_stack_with_no_layer": 0.348}, "r2SCAN": {"vacuum_step_hafnia_less_silica_eV": -1.587, "slab_gap_eV": 3.766, "highest_filled_state_shares": {"O": 0.94, "Si": 0.0, "Hf": 0.0, "Al": 0.04, "Ho": 0.02}, "lowest_empty_state_shares": {"O": 0.37, "Si": 0.0, "Hf": 0.62, "Al": 0.0, "Ho": 0.0}, "threshold_shift_V": -0.02, "largest_force_left_eV_per_angstrom": 0.061, "dopants": {"Al": {"effective_coordination_number": 3.85, "oxygen_bond_angstrom": 1.762, "share_of_its_oxygens_on_Si": 0.5, "share_of_its_oxygens_on_Hf": 0.33}, "Ho": {"effective_coordination_number": 5.01, "oxygen_bond_angstrom": 2.22, "share_of_its_oxygens_on_Si": 0.6, "share_of_its_oxygens_on_Hf": 0.1}}, "Si_O_Si_bridges": 40, "oxygens_on_one_Si": 16, "O_O_bonds": 0}, "structure_from_the_learned_potentials": {"cell_angstrom": [10.5, 10.5, 29.0], "elements": "O O O Si O Si O Si O O O Si Si O Si O Si O O Si O O O Si Si O O O Si Si O Si O Si O Si O Si O Si O O Si O Si O O O O Si O O O O O O O O O O Si O Si O Si O O O O O Si O Hf Hf O Hf O O O O O O Hf O Hf Hf O Hf O Hf O O O O O Hf Hf Hf O O Hf O Hf O O O O Hf Hf O O O Hf O O O Hf O O Hf O O O Hf O O O O O O Hf O Hf O O O Hf O O Hf O O Hf O O Al O O O Al Ho Ho O O O O Al Al O Al O O Al O", "tags": "11101001101000111110100100000011100101010110010010110101001111001000111022211212212212111122111211121212112121212212112221222121211121221212122111111111111111111111", "positions_angstrom": [[2.554, 5.61, 10.061], [5.122, 9.892, 14.737], [4.693, 0.362, 10.088], [3.048, 6.274, 8.675], [6.068, 6.203, 10.292], [3.704, 4.766, 6.21], [3.866, 1.414, 7.72], [3.04, 8.212, 12.674], [4.753, 1.206, 16.705], [5.513, 8.206, 5.595], [7.688, 6.152, 12.324], [8.765, 9.824, 6.528], [5.03, 0.634, 8.537], [2.208, 0.648, 5.771], [4.231, 0.631, 15.251], [4.123, 9.284, 12.153], [5.659, 7.43, 9.238], [9.835, 8.408, 12.435], [8.792, 1.877, 9.955], [8.962, 6.721, 6.719], [3.786, 6.913, 13.31], [8.94, 5.704, 7.998], [10.147, 10.12, 5.683], [1.571, 6.359, 11.125], [7.987, 1.631, 8.514], [7.657, 6.452, 5.748], [0.04, 3.918, 9.156], [5.44, 9.821, 7.645], [5.764, 9.775, 6.038], [8.961, 4.293, 8.795], [6.633, 5.694, 17.456], [5.289, 9.816, 11.193], [0.498, 1.374, 8.837], [3.611, 1.467, 6.12], [2.461, 5.691, 5.607], [6.268, 5.027, 16.018], [8.666, 0.412, 7.717], [6.575, 10.067, 13.946], [1.766, 6.825, 7.853], [0.778, 10.341, 9.273], [6.324, 6.992, 7.792], [8.175, 4.691, 10.154], [1.642, 1.162, 11.726], [6.371, 1.542, 8.587], [6.106, 6.777, 6.187], [6.361, 10.348, 12.321], [8.414, 3.063, 7.865], [5.112, 5.533, 5.784], [1.797, 0.043, 10.538], [1.471, 6.856, 6.244], [5.968, 8.714, 10.187], [10.127, 9.39, 9.919], [4.819, 0.511, 5.443], [1.367, 5.629, 12.514], [8.879, 8.308, 7.124], [3.063, 1.714, 12.14], [3.632, 4.993, 7.83], [3.628, 3.132, 5.797], [0.153, 6.759, 10.456], [0.82, 0.549, 13.03], [9.777, 8.078, 10.801], [8.338, 7.529, 10.265], [1.202, 9.896, 6.19], [1.726, 8.403, 5.71], [7.682, 6.122, 10.73], [1.096, 9.805, 7.794], [4.09, 7.516, 8.873], [7.354, 10.024, 5.711], [7.2, 0.923, 14.678], [0.639, 2.365, 11.255], [10.371, 2.436, 9.857], [10.402, 6.494, 5.977], [4.16, 9.346, 23.123], [9.417, 9.341, 23.135], [5.307, 0.593, 23.557], [2.917, 9.264, 19.386], [1.291, 4.293, 19.835], [0.381, 2.341, 21.738], [7.902, 1.641, 17.605], [5.632, 5.845, 21.738], [5.303, 4.096, 23.552], [2.417, 2.767, 17.822], [4.156, 5.842, 23.122], [8.163, 2.341, 21.552], [6.011, 0.404, 18.088], [1.498, 0.593, 22.02], [6.96, 4.32, 19.903], [0.391, 8.055, 17.646], [2.104, 8.976, 17.634], [10.069, 5.183, 18.978], [0.384, 9.343, 21.74], [8.158, 5.845, 21.551], [9.496, 2.12, 15.301], [10.215, 10.004, 15.079], [0.294, 1.253, 17.179], [1.493, 7.592, 22.016], [4.29, 3.144, 17.624], [0.939, 2.081, 18.851], [9.744, 9.661, 18.138], [2.867, 0.598, 23.496], [8.967, 0.358, 16.484], [0.06, 7.587, 23.55], [2.648, 5.932, 19.393], [5.302, 7.593, 23.554], [4.221, 4.693, 18.961], [10.145, 7.319, 15.968], [8.121, 0.593, 23.514], [5.851, 5.983, 19.233], [4.157, 2.342, 23.125], [4.642, 10.062, 19.093], [2.906, 5.839, 21.534], [7.354, 9.505, 17.554], [1.494, 4.091, 22.018], [2.912, 9.354, 21.535], [6.518, 6.046, 14.815], [5.638, 9.346, 21.743], [7.706, 2.486, 19.441], [4.165, 7.251, 19.234], [2.863, 4.094, 23.491], [9.415, 2.339, 23.135], [0.378, 5.84, 21.735], [9.419, 7.182, 18.994], [8.118, 7.594, 23.508], [6.748, 4.094, 22.034], [0.06, 4.09, 23.553], [5.71, 2.338, 18.766], [2.91, 2.341, 21.534], [7.256, 0.456, 19.868], [2.864, 7.595, 23.486], [1.65, 0.483, 19.818], [8.242, 8.962, 19.343], [9.827, 4.574, 17.083], [9.412, 5.839, 23.134], [6.84, 7.621, 19.887], [8.117, 4.092, 23.508], [8.167, 9.351, 21.552], [0.948, 1.369, 15.08], [0.064, 0.59, 23.555], [1.623, 7.656, 19.939], [6.752, 0.594, 22.038], [7.198, 3.644, 15.709], [5.637, 2.343, 21.744], [6.747, 7.594, 22.035], [4.681, 1.964, 14.36], [1.922, 8.67, 13.715], [0.306, 5.654, 15.835], [6.443, 3.566, 13.029], [9.549, 5.058, 14.684], [1.878, 2.883, 14.416], [2.572, 5.602, 13.785], [5.592, 5.451, 12.816], [8.538, 6.994, 14.141], [1.924, 5.642, 15.356], [1.141, 6.077, 17.983], [7.525, 8.858, 14.288], [4.805, 4.345, 16.144], [8.998, 3.732, 15.674], [3.336, 2.784, 13.458], [2.287, 7.81, 11.293], [6.463, 2.517, 14.334], [2.68, 0.401, 15.347], [9.606, 3.14, 19.253], [0.372, 9.391, 13.528], [3.751, 4.412, 13.246]]}, "structure_after_r2SCAN": {"cell_angstrom": [10.5, 10.5, 29.0], "elements": "O O O Si O Si O Si O O O Si Si O Si O Si O O Si O O O Si Si O O O Si Si O Si O Si O Si O Si O Si O O Si O Si O O O O Si O O O O O O O O O O Si O Si O Si O O O O O Si O Hf Hf O Hf O O O O O O Hf O Hf Hf O Hf O Hf O O O O O Hf Hf Hf O O Hf O Hf O O O O Hf Hf O O O Hf O O O Hf O O Hf O O O Hf O O O O O O Hf O Hf O O O Hf O O Hf O O Hf O O Al O O O Al Ho Ho O O O O Al Al O Al O O Al O", "tags": "11101001101000111110100100000011100101010110010010110101001111001000111022211212212212111122111211121212112121212212112221222121211121221212122111111111111111111111", "positions_angstrom": [[2.563, 5.573, 10.042], [5.18, 9.709, 14.641], [4.697, 0.341, 10.085], [3.048, 6.274, 8.675], [6.051, 6.18, 10.272], [3.704, 4.766, 6.21], [3.866, 1.414, 7.72], [3.07, 8.127, 12.603], [4.802, 0.992, 16.592], [5.513, 8.206, 5.595], [7.674, 6.097, 12.281], [8.765, 9.824, 6.528], [5.03, 0.634, 8.537], [2.208, 0.648, 5.771], [4.275, 0.445, 15.136], [4.132, 9.227, 12.1], [5.656, 7.414, 9.221], [9.847, 8.309, 12.381], [8.791, 1.872, 9.956], [8.962, 6.721, 6.719], [3.825, 6.808, 13.181], [8.94, 5.704, 7.998], [10.147, 10.12, 5.683], [1.558, 6.321, 11.076], [7.987, 1.631, 8.514], [7.657, 6.452, 5.748], [0.04, 3.918, 9.156], [5.44, 9.821, 7.645], [5.764, 9.775, 6.038], [8.961, 4.293, 8.795], [6.682, 5.492, 17.33], [5.302, 9.773, 11.156], [0.492, 1.37, 8.83], [3.611, 1.467, 6.12], [2.461, 5.691, 5.607], [6.3, 4.826, 15.897], [8.666, 0.412, 7.717], [6.637, 9.92, 13.877], [1.766, 6.825, 7.853], [0.759, 10.332, 9.259], [6.324, 6.992, 7.792], [8.152, 4.667, 10.14], [1.638, 1.106, 11.698], [6.371, 1.542, 8.587], [6.106, 6.777, 6.187], [6.409, 10.239, 12.272], [8.414, 3.063, 7.865], [5.112, 5.533, 5.784], [1.795, 0.004, 10.502], [1.471, 6.856, 6.244], [5.996, 8.699, 10.143], [10.109, 9.368, 9.898], [4.819, 0.511, 5.443], [1.372, 5.584, 12.464], [8.879, 8.308, 7.124], [3.058, 1.657, 12.104], [3.632, 4.993, 7.83], [3.628, 3.132, 5.797], [0.148, 6.715, 10.39], [0.844, 0.437, 12.988], [9.775, 8.034, 10.747], [8.328, 7.498, 10.225], [1.202, 9.896, 6.19], [1.726, 8.403, 5.71], [7.667, 6.102, 10.691], [1.096, 9.805, 7.794], [4.09, 7.516, 8.873], [7.354, 10.024, 5.711], [7.233, 0.784, 14.597], [0.629, 2.315, 11.255], [10.368, 2.428, 9.855], [10.402, 6.494, 5.977], [4.212, 9.082, 22.98], [9.469, 9.077, 22.992], [5.359, 0.329, 23.414], [2.97, 9.008, 19.246], [1.336, 4.029, 19.7], [0.433, 2.077, 21.596], [7.916, 1.413, 17.482], [5.685, 5.581, 21.595], [5.355, 3.832, 23.41], [2.48, 2.485, 17.727], [4.208, 5.578, 22.98], [8.215, 2.077, 21.409], [6.05, 0.157, 17.952], [1.55, 0.329, 21.878], [6.999, 4.075, 19.756], [0.438, 7.813, 17.549], [2.149, 8.731, 17.504], [10.096, 4.934, 18.834], [0.436, 9.079, 21.597], [8.21, 5.58, 21.409], [9.543, 1.916, 15.201], [10.27, 9.808, 15.016], [0.314, 1.041, 17.113], [1.545, 7.328, 21.874], [4.339, 2.903, 17.511], [0.991, 1.853, 18.77], [9.794, 9.413, 18.042], [2.919, 0.334, 23.353], [9.006, 0.13, 16.384], [0.112, 7.323, 23.408], [2.689, 5.676, 19.251], [5.355, 7.329, 23.411], [4.266, 4.446, 18.842], [10.137, 7.102, 15.882], [8.173, 0.329, 23.371], [5.887, 5.74, 19.104], [4.21, 2.078, 22.982], [4.701, 9.789, 18.958], [2.958, 5.575, 21.391], [7.406, 9.273, 17.411], [1.546, 3.827, 21.875], [2.964, 9.09, 21.392], [6.534, 5.865, 14.702], [5.69, 9.082, 21.601], [7.738, 2.238, 19.304], [4.192, 7.001, 19.1], [2.916, 3.83, 23.348], [9.467, 2.074, 22.992], [0.43, 5.576, 21.592], [9.447, 6.922, 18.878], [8.17, 7.33, 23.366], [6.8, 3.83, 21.891], [0.112, 3.826, 23.41], [5.737, 2.085, 18.659], [2.963, 2.077, 21.392], [7.299, 0.197, 19.728], [2.916, 7.331, 23.343], [1.699, 0.226, 19.693], [8.278, 8.708, 19.204], [9.853, 4.352, 16.934], [9.464, 5.575, 22.991], [6.875, 7.369, 19.753], [8.169, 3.828, 23.365], [8.219, 9.087, 21.41], [1.003, 1.198, 15.045], [0.116, 0.326, 23.412], [1.657, 7.406, 19.795], [6.805, 0.33, 21.895], [7.24, 3.459, 15.577], [5.689, 2.079, 21.602], [6.8, 7.33, 21.892], [4.715, 1.79, 14.262], [1.955, 8.54, 13.663], [0.32, 5.452, 15.698], [6.438, 3.429, 12.927], [9.568, 4.872, 14.543], [1.932, 2.737, 14.45], [2.608, 5.523, 13.701], [5.607, 5.305, 12.717], [8.547, 6.834, 14.092], [1.95, 5.527, 15.265], [1.17, 5.823, 17.866], [7.606, 8.734, 14.25], [4.848, 4.125, 16.039], [9.034, 3.528, 15.516], [3.359, 2.677, 13.447], [2.273, 7.774, 11.232], [6.486, 2.355, 14.212], [2.729, 0.205, 15.249], [9.638, 2.909, 19.122], [0.413, 9.262, 13.453], [3.766, 4.304, 13.21]]}, "notes_on_the_results": {"known_limit": "Where our DFT code holds a lanthanide's 4f shell in the core, it uses pslibrary's PAW files with an added f projector. That projector was set by agreement with VASP, so a repeat in VASP isn't wholly independent. "}, "run_times": ["melt and quench of 2 cells with the learned potential PET-MAD, 64 runs (164 atoms): 3,241 to 6,886 s each on 4 vCPUs (AMD EPYC, Intel Xeon).", "r²SCAN relaxation in our DFT code, 128 runs (164 atoms): 120 to 968 s each on 16 vCPUs (AMD EPYC, Intel Xeon).", "HSE06 single point in our DFT code, 4 runs (164 atoms): 566 to 756 s each on 16 vCPUs (AMD EPYC, Intel Xeon)."]}